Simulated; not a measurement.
{"material": "amorphous Ti₅₆Ta₄₄ oxide", "nominal_atomic_percent": {"O": 68.94, "Ta": 13.66, "Ti": 17.39}, "how_its_cells_were_made": "The learned potential PET-MAD-S 1.6 cooled 6 melts of about 102 atoms (starting temperature 3900 to 4200 K) at 85 to 93 K/ps, with its pressure corrected to DFT's, to 45% of their starting temperature, and then to 300 K in a few ps. VASP, in r²SCAN+rVV10 without spin, then relaxed each glass's atoms and volume at 0 K. Springs kept the hot anions from pairing. So fast a quench leaves more disorder than a real glass has, and the composition may really crystallise or unmix.", "cell": "Number 4 of 6. One cell's values scatter about the glass's.", "atoms_in_the_cell": {"O": 71, "Ta": 14, "Ti": 18}, "structure": {"method": "A learned potential's quench, last relaxed in r²SCAN+rVV10 by our DFT code.", "cubic_cell_side_angstrom": 10.988, "positions_angstrom": {"O": [[3.22, 10.24, 9.63], [8.8, 6.78, 3.1], [9.55, 4.68, 4.82], [1.01, 9.65, 5.15], [9.22, 7.21, 5.51], [6.76, 6.4, 7.1], [2.81, 4.82, 1.5], [4.16, 4.69, 4.06], [0.08, 9.57, 1.59], [1.39, 0.04, 7.58], [2.86, 10.61, 3.89], [10.46, 1.07, 0.87], [8.43, 9.66, 0.42], [2.15, 0.75, 1.56], [4.3, 1.64, 9.17], [6.34, 3.91, 2.6], [1.88, 1.26, 9.89], [2.08, 4.86, 6.76], [9.08, 9.52, 4.71], [8.16, 3.25, 7.03], [7.95, 0.57, 7.8], [10.44, 0.25, 9.53], [7.51, 2.8, 4.34], [4.19, 2.46, 0.56], [2.69, 2.23, 7.2], [7.25, 9.11, 2.91], [5.0, 10.76, 0.27], [6.32, 6.67, 4.39], [0.88, 6.29, 8.73], [4.08, 10.89, 6.53], [0.58, 5.24, 3.04], [5.26, 4.56, 8.62], [0.93, 3.49, 9.24], [3.48, 7.04, 5.82], [9.27, 6.99, 10.36], [3.5, 6.91, 8.34], [6.54, 0.13, 5.21], [7.5, 6.25, 0.73], [0.94, 3.04, 0.76], [9.26, 1.04, 5.39], [7.16, 8.81, 6.19], [8.01, 8.64, 8.89], [0.62, 6.72, 5.62], [6.67, 2.48, 9.73], [6.16, 8.77, 0.47], [0.11, 8.07, 3.61], [1.52, 6.59, 0.41], [0.33, 0.36, 3.41], [5.33, 10.9, 2.78], [4.62, 1.84, 4.46], [0.1, 8.88, 10.0], [4.87, 6.78, 2.19], [5.35, 4.84, 0.14], [3.9, 7.53, 10.82], [5.37, 9.36, 8.49], [5.84, 3.93, 6.13], [9.5, 2.63, 9.64], [9.77, 9.71, 7.07], [6.12, 7.13, 9.54], [1.78, 2.95, 3.45], [10.68, 5.1, 10.8], [9.83, 2.59, 3.18], [7.98, 4.77, 9.1], [4.78, 8.86, 4.44], [2.73, 6.68, 3.38], [2.57, 8.82, 1.96], [7.59, 1.05, 1.79], [10.87, 2.91, 6.48], [8.44, 3.76, 1.06], [0.99, 8.4, 7.4], [3.16, 4.65, 9.93]], "Ta": [[9.27, 2.94, 5.46], [0.58, 1.92, 2.45], [3.18, 0.59, 7.98], [8.11, 10.67, 6.01], [7.79, 7.89, 4.35], [10.38, 6.24, 4.04], [2.05, 6.73, 7.0], [0.14, 9.89, 8.31], [5.53, 3.41, 4.41], [1.24, 9.67, 3.21], [6.63, 10.33, 1.64], [3.33, 0.85, 0.14], [8.79, 5.05, 10.72], [4.55, 10.78, 4.58]], "Ti": [[2.41, 4.72, 3.22], [6.03, 5.49, 1.62], [8.05, 2.65, 2.48], [1.64, 4.61, 10.92], [0.16, 1.98, 10.27], [10.69, 8.58, 5.66], [5.02, 3.17, 10.0], [4.42, 6.09, 9.59], [6.75, 4.74, 7.55], [8.09, 2.16, 8.63], [7.62, 7.97, 10.55], [1.35, 3.4, 7.46], [10.16, 10.24, 0.28], [0.19, 6.97, 10.16], [6.64, 8.15, 7.85], [4.46, 7.09, 4.26], [3.0, 7.16, 1.54], [4.7, 9.14, 10.14]]}}, "density": {"method": "The volume that VASP's r²SCAN+rVV10 gave after the learned potential's quench.", "known_error": "It was 4% from the measured density (root mean square) in 45 oxide glasses and dense films.", "g_per_cm3": 5.67}, "thermal_conductivity": {"method": "Calculated by the harmonic theory of Allen and Feldman, in r²SCAN+rVV10 without spin, by our plane-wave PAW DFT code. That relaxed the cell's atoms again at its volume, to 0.003 eV/Å, and found its force constants by perturbation theory, at 500 eV and Γ. They were interpolated to 4×4×4 wavevectors, with the long-ranged forces of the Born charges. A mode's diffusivity sums its couplings to the others by the heat flux, and we gave that sum's delta function a Gaussian's standard deviation of 1.1 meV, which is four spacings of the lower half of the modes. The modes have Bose–Einstein statistics, and the structure is frozen at every temperature. Anharmonicity, the long free paths of sound waves, any electrons' heat and a film's interfaces are left out.", "known_error": "It usually reads low, and it failed its check on films. For about 55 bulk oxide glasses at room temperature, it gave a median 0.8 of the measured value, and 0.65 to 1.1 for eight in ten. About a quarter of those were measured as diffusivities, which we multiplied by our own heat capacities. For 19 oxide and nitride films the median was 0.8 too, but that range was 0.5 to 1.6, and it predicted the changes between one laboratory's films no better than assuming none. In–Zn and In–Ga–Zn oxides read 0.45 to 0.75, and no oxide of Hf or Zr could be checked. Other temperatures are nearly unchecked, and the cold values can be much lower still, as Si₃N₄'s was at 100 K.", "cautions": ["Some of these results are doubtful; see the notes after them."], "at_300_k_w_per_m_k": 0.883, "along_x_y_and_z_at_300_k_w_per_m_k": [0.922, 0.93, 0.796], "by_temperature_w_per_m_k": {"100 K": 0.438, "150 K": 0.609, "200 K": 0.732, "250 K": 0.819, "300 K": 0.883, "400 K": 0.964, "500 K": 1.01, "600 K": 1.04}, "notes_on_the_results": {"cautions": ["In this cell, some interpolated modes away from Γ are imaginary, and are left out.", "In this cell, halving or doubling the Gaussian changes the value at 100 K by 10%."]}}, "dielectric_response": {"method": "Perturbation theory in r²SCAN+rVV10 by our DFT code, on a shifted 2×2×2 mesh, with the ions' part from the harmonic modes at Γ. One soft mode can dominate that part in a cell.", "known_error": "These weren't themselves checked against measurements. In 356 oxide cells both constants were a median 2% above those of a method in VASP, whose static constant erred by about 25% against measured oxides. That one was 1.6 to 1.8 times too high for five of nine films with much La or Zr, and only 0.4 to 0.6 of the four highest measured constants, those of Nb₂O₅, SrTa₂O₆, LaLuO₃ and a bismuth borate.", "electronic_dielectric_constant": 4.83, "static_dielectric_constant": 22.7, "mean_born_charges_e": {"O": -2.59, "Ta": 6.7, "Ti": 5.03}}, "run_times": ["r²SCAN+rVV10 relaxation, perturbation theory with a field and Allen–Feldman sums in our DFT code (103 atoms): 681 s on 16 vCPUs (AMD EPYC)."]}